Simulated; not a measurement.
{"formula": "Mo2OF8", "space_group": "C2/m", "property": "band gap and magnetic moments under pressure", "method": {"name": "r²SCAN+U+rVV10 (U = 2.7 eV on Mo), from cells of slightly less and more volume with the shape and atoms relaxed, at 0 K", "program": "dft", "known_error": "In our tests of r²SCAN on nine mostly stiff crystals without moments, the gap's dE/d ln V was on average 1.0 eV from the measured one and its dE/dP 7 meV per GPa, though a soft crystal's error per GPa can be many times that, and those tests say nothing of a magnet's slopes."}, "notes": ["Its molecules, chains or layers are only weakly bound to one another, so the modulus, and any slope per GPa, is rough.", "The remaining notes are on the crystal's structure and ground state.", "r²SCAN+U+rVV10 can choose the wrong magnetic order, or give one to a crystal that really has none.", "A U can give moments to a compound with one d electron that really has none, as it does the metal SrVO₃, and VO₂, whose ions really pair."], "caution": "Some of these results are doubtful; see the notes after them.", "structure": {"cell": {"a": 5.839, "b": 8.698, "c": 6.43, "beta": 88.72}, "sites": [["Mo", "4i", 0.1187, 0, 0.2627], ["O", "2a", 0, 0, 0], ["F", "4i", 0.191, 0, 0.5762], ["F", "4i", 0.4207, 0, 0.1902], ["F", "8j", 0.0885, 0.2108, 0.2928]], "relaxed_in": "r²SCAN+U+rVV10 (U = 2.7 eV on Mo)", "starting_structure": "a calculated one from the Alexandria database"}, "values": {"gap_slope_with_pressure_meV_per_GPa": 0.6, "gap_slope_with_log_volume_eV": -0.01, "least_direct_gap_slope_with_log_volume_eV": -0.07, "log_moment_slope_with_log_volume": 0.03, "hydrostatic_bulk_modulus_GPa": 14.6}, "ground_state": {"method": "r²SCAN+U+rVV10", "program": "dft", "energy_above_hull_meV_per_atom": 76, "band_gap_eV": 1.07, "magnetic_order": "ferromagnetic", "kind_of_order_is_decided_in_this_method": false}, "notes_on_the_results": {"notes": ["With 2% less and more volume (steps of 0.02 in ln V), and the shape and atoms relaxed, in the same magnetic order, the pressure changes by +0.32 and −0.26 GPa, which is a bulk modulus of 14.6 GPa. Each 1% of volume changes a by 0.68%, b by 0.35% and c by −0.04%, and the angles too.", "The r²SCAN+U+rVV10 gap changes by 0 meV when squeezed and by 0 meV when stretched, so dE/d ln V is −0.01 eV and dE/dP is 0.6 meV per GPa.", "The least direct gap changes by +2 meV when squeezed and by −1 meV when stretched, so its dE/d ln V is −0.07 eV and its dE/dP is 4.5 meV per GPa.", "The integral of the spin density's size, which is 0.24 μB per atom, changes by −0.07% when squeezed and by +0.06% when stretched, so d ln m/d ln V is 0.03. The net moment doesn't change.", "In this method a strain lowers the structure's energy, so it is mechanically unstable, and these results are for it with its symmetry kept.", "A slope of under 1 eV in the volume is within the method's error, so even its sign is unsure.", "The remaining notes are on the crystal's structure and ground state.", "The magnetic order is undecided, since the lowest states are too close to rank with confidence.", "The gap in r²SCAN+U+rVV10 may be too narrow, but a U on Mo or W can also open a gap in a crystal that is really a metal.", "A U works against bonds between atoms of Mo or W, and favours moments in their place: in our tests with r²SCAN, it removed the pairs of MoO₂'s measured structure, and took the real La₂Mo₂O₇ from 9 to 67 meV per atom above the hull. Here such atoms have moments and lie near enough to bond, so those moments, the structure and any gap may be false, and the crystal may seem more stable than it is."]}, "run_times": {"this_property": ["r²SCAN+U+rVV10 relaxation in a fixed cell, 9 runs (11 atoms, 240 k-points, spin-polarised): from 11 s (1 step) to 38 s (7 steps) on 16 vCPUs (AMD EPYC), summing to 3.7 min.", "r²SCAN+U+rVV10 single point with band energies, 3 runs (11 atoms, 240 k-points, bands at 47 k-points, spin-polarised): 10 to 16 s each on 16 vCPUs (AMD EPYC), summing to 39 s.", "Together these used 70 vCPU-minutes."]}}